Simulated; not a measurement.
{"formula": "AgRu2(P2O7)2", "space_group": "P-1", "property": "lattice thermal conductivity", "of": {"temperature_K": 600}, "method": {"name": "the phonons' Boltzmann equation with three-phonon, four-phonon and isotope scattering but none by electrons or spins, and wave-like tunnelling between branches, on forces from r²SCAN", "program": "The DFT code, phono3py 4.13 and FourPhonon 1.3, with our own scripts for the force constants", "known_error": "In our test on six metals, against the lattice's part in published calculations that have the electrons' scattering, three came within 15% and three were about 2 to 4 times too high, and four carbides and nitrides that we checked for their high values were 4 to 9 times too high."}, "notes": ["The crystal is taken as perfectly ordered, and any mixing of its elements on one kind of site, as in a solid solution, would usually lower the conductivity, and greatly if their masses differ widely.", "The conductivity is a mean over directions, for the perfect lattice as it is at 0 K, whether or not that survives to this temperature.", "The force constants were fitted to the forces in 142 randomly displaced supercells, without the long-range forces of Born charges, which need a gap.", "The forces are those of the ferromagnetic state that was calculated, at 0 K. Heat that the spins carry is left out, and so is their scattering of phonons. That scattering would lower the lattice's part, above all where the spins are disordered.", "In r²SCAN the crystal has no gap, or one of under 0.1 eV. Heat that electrons carry, which is most of a good metal's, is left out, and so is their scattering of phonons. In our test, InAs, InSb and black phosphorus, whose calculated gaps are under 0.1 eV, came within 13% of their measured conductivities. Cu, TiC and θ-TaN came within 15% of the lattice's part in published calculations that have that scattering, but W was 4 times as high. Al was about 2 to 3.5 times as high as published even without it. TiN, HfN, TaC and NbC, which were checked for their high values, were 4 to 9 times as high as published lattice parts.", "The strongest bonds set the cubic forces' share, which says little of a loosely held atom.", "The carriers' medians are weighted by the heat that each mode carries, and that of the free path needn't be the product of the other two. These medians follow whichever modes still carry the heat, so more scattering can raise them.", "Branches are counted from the lowest at each wavevector.", "The phonons' mesh has 315 wavevectors, and a listed mode's share of the heat is that of all its equivalent wavevectors together. The modes nearest Γ also stand for the longer waves that the mesh misses, so their shares, and those of the lowest frequencies, depend on the mesh. The four-phonon rates are sampled at random, so the lifetime and share of a mode that is scattered mostly that way can be far off.", "Tunnelling between branches is in the conductivity, and is left out of the shares of the heat and of the medians.", "The grains' walls are taken to scatter every phonon. The values by axis within one grain have the bulk crystal's tunnelling.", "The heat capacity and the diffusivity too are the vibrations' alone.", "The supercells' electrons are smeared by 0.2 eV, which weakens any anomaly that comes from the Fermi surface.", "Wavevectors q are in the reciprocal axes of the conventional cell.", "The remaining notes are on the crystal's structure and ground state.", "Without a U, r²SCAN can turn an insulating oxide or halide with moments into a metal.", "r²SCAN can give a metal moments that are too large, or that the real one lacks, and can choose the wrong order."], "caution": "Some of these results are doubtful; see the notes after them.", "values": {"conductivity_W_per_m_K": 1.3, "conductivity_by_axis_W_per_m_K": {"a": 1.5, "b": 1.3, "c": 1.1}, "principal_conductivities_W_per_m_K": [0.99, 1.4, 1.6], "isotopically_pure_conductivity_W_per_m_K": 1.3, "conductivity_in_100_nm_grains_W_per_m_K": 1.3, "conductivity_by_axis_within_one_100_nm_grain_W_per_m_K": {"a": 1.5, "b": 1.3, "c": 1.1}, "frequency_below_which_heat_is_carried_in_100_nm_grains_cm-1": {"50%": 121, "90%": 358}, "percent_of_heat_by_the_lowest_three_branches_in_100_nm_grains": 16, "lattice_thermal_diffusivity_mm2_per_s": 0.45, "isochoric_heat_capacity_MJ_per_m3_K": 2.91, "heat_carriers": {"median_free_path_nm": 1.4, "median_speed_km_per_s": 2.1, "median_lifetime_ps": 0.66, "percent_of_heat_capacity_that_carries_half_the_heat": 4.5}, "frequency_below_which_heat_is_carried_cm-1": {"50%": 119, "90%": 351}, "percent_of_heat_by_frequency_cm-1": {"0 to 50": 13, "50 to 100": 29, "100 to 150": 18, "150 to 200": 13, "200 to 250": 7, "250 to 300": 6, "300 to 350": 3, "350 to 400": 3, "400 to 450": 2, "450 to 500": 2, "over 500": 4}, "percent_of_heat_by_branch": {"1": 1, "2": 4, "3": 12, "4": 14, "5": 10, "6": 5, "7 to 63": 54}, "modes_that_carry_the_most_heat": [{"branch": 4, "at": "q = (0, 1/7, 0)", "equivalent_wavevectors": 2, "frequency_cm-1": 43, "speed_km_per_s": 6.0, "lifetime_ps": 2.9, "percent_of_heat": 2.3}, {"branch": 4, "at": "q = (0, 0, 1/5)", "equivalent_wavevectors": 2, "frequency_cm-1": 39, "speed_km_per_s": 4.6, "lifetime_ps": 2.2, "percent_of_heat": 1.4}, {"branch": 5, "at": "q = (1/9, 0, 0)", "equivalent_wavevectors": 2, "frequency_cm-1": 51, "speed_km_per_s": 5.6, "lifetime_ps": 1.5, "percent_of_heat": 1.2}, {"branch": 3, "at": "q = (1/9, 0, 0)", "equivalent_wavevectors": 2, "frequency_cm-1": 30, "speed_km_per_s": 3.6, "lifetime_ps": 3.6, "percent_of_heat": 1.2}, {"branch": 2, "at": "q = (1/9, −1/7, 0)", "equivalent_wavevectors": 2, "frequency_cm-1": 27, "speed_km_per_s": 3.3, "lifetime_ps": 4.2, "percent_of_heat": 1.1}, {"branch": 4, "at": "q = (0, 1/7, 1/5)", "equivalent_wavevectors": 2, "frequency_cm-1": 51, "speed_km_per_s": 4.1, "lifetime_ps": 2.8, "percent_of_heat": 1.1}, {"branch": 2, "at": "q = (1/9, −1/7, 1/5)", "equivalent_wavevectors": 2, "frequency_cm-1": 29, "speed_km_per_s": 2.8, "lifetime_ps": 5.7, "percent_of_heat": 1.0}, {"branch": 5, "at": "q = (1/9, −1/7, 0)", "equivalent_wavevectors": 2, "frequency_cm-1": 61, "speed_km_per_s": 6.2, "lifetime_ps": 0.83, "percent_of_heat": 0.8}], "heat_capacity_weighted_anharmonic_linewidth_percent_of_frequency": 6.7, "that_linewidth_without_four_phonon_scattering_percent": 3.7, "cubic_forces_at_classical_thermal_displacements_percent_of_harmonic": 19, "four_phonon_percent_of_heat_carrying_phonons_scattering": 31, "tunnelling_percent_of_conductivity": 46}, "structure": {"cell": {"a": 4.803, "b": 6.994, "c": 8.002, "alpha": 91.06, "beta": 92.6, "gamma": 105.75}, "sites": [["Ag", "1a", 0, 0, 0], ["Ru", "1b", 0, 0, 0.5], ["Ru", "1e", 0.5, 0.5, 0], ["P", "2i", 0.0212, 0.6266, 0.7547], ["P", "2i", 0.3822, 0.7643, 0.3015], ["O", "2i", 0.1347, 0.3264, 0.0915], ["O", "2i", 0.1182, 0.8033, 0.6473], ["O", "2i", 0.184, 0.9024, 0.3047], ["O", "2i", 0.2043, 0.5453, 0.3524], ["O", "2i", 0.278, 0.5478, 0.801], ["O", "2i", 0.3721, 0.1902, 0.5653], ["O", "2i", 0.4705, 0.7527, 0.1211]], "relaxed_in": "r²SCAN", "starting_structure": "a calculated one from the Open Quantum Materials Database"}, "ground_state": {"method": "r²SCAN", "program": "dft", "energy_above_hull_meV_per_atom": 0, "magnetic_order": "ferromagnetic"}, "notes_on_the_results": {"notes": ["The direction of the lowest principal value lies 28° from c.", "The conductivity would be 36% higher without four-phonon scattering, and 1% lower in the relaxation-time approximation.", "Our own correction for the longest sound waves, which phono3py's mesh samples poorly, gives 4% of the conductivity.", "Tunnelling isn't calculated again for the mean values without four-phonon scattering, with one isotope of each element and in grains, but is held at 0.61 W/(m K).", "By the fitted force constants, the lowest optical mode at Γ is 21 cm⁻¹, moving the atoms mostly along a, with 83% of its kinetic energy on Ag; and the lowest mode of the waves that double the cell, at q = (0, 1/2, 0), is 18 cm⁻¹, moving the atoms mostly along a, with 99% of its kinetic energy on Ag. Under 40 cm⁻¹ the fit can be off by tens of cm⁻¹, and can hide a weak instability.", "At 600 K its phonons are strongly damped. Heat then also shifts their frequencies, which is left out, and can change the value by a third or more.", "In its harmonic spectrum, by frozen waves, a mode at Γ or on the zone's boundary is too soft, beside the calculation's noise, to be sure of its frequency or that it's real.", "The remaining notes are on the crystal's structure and ground state.", "The ground state leaves out spin–orbit coupling, which is strong on Ru, and can change or remove the moments, and with them the order and any gap."]}, "run_times": {"this_property": ["Drawing of randomly displaced supercells: 3 s on 4 vCPUs (AMD EPYC).", "r²SCAN single point, 146 runs (spin-polarised): from 60 s (63 atoms, 24 k-points) to 6.2 min (105 atoms, 36 k-points) on 16 vCPUs, summing to 5.9 h.", "phono3py and FourPhonon, phonon Boltzmann transport with three-phonon scattering and randomly sampled four-phonon processes, after a fit of force constants to given forces (21 atoms, 315 three-phonon q-points): 17 min on 16 vCPUs (AMD EPYC).", "Together these used 99 vCPU-hours."]}}